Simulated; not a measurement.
{"formula": "GdYbAgS3", "space_group": "C2/m", "property": "band gap", "method": {"name": "HSE06, without phonons or spin–orbit coupling", "program": "dft", "known_error": "In our tests on two compounds of divalent ytterbium, HSE06's gap without spin–orbit coupling was 0.3 and 0.85 eV narrower than the measured one."}, "notes": ["Whether the gap is direct is judged in the zone of the magnetic cell, which is twice as large as the crystal's primitive cell and folds its bands.", "HSE06 with spin–orbit coupling isn't set up here for magnets.", "Spin–orbit coupling, which is left out, may change this gap.", "The remaining notes are on the crystal's structure and ground state.", "r²SCAN binds trivalent Yb too weakly, by about 0.6 eV for each Yb atom beyond its usual error, and divalent YbCl₂ by 0.4, in our tests against measurement.", "r²SCAN can choose the wrong magnetic order in a metal."], "caution": "The crystal's structure or ground state is in some doubt; see the notes after the results.", "structure": {"cell": {"a": 17.256, "b": 3.851, "c": 8.134, "beta": 104.02}, "sites": [["Ag", "4i", 0.0261, 0, 0.7149], ["Gd", "4i", 0.3347, 0, 0.4078], ["Yb", "4i", 0.3677, 0, 0.9285], ["S", "2a", 0, 0, 0], ["S", "2d", 0, 0.5, 0.5], ["S", "4i", 0.1704, 0, 0.3452], ["S", "4i", 0.1822, 0, 0.8438]], "relaxed_in": "r²SCAN", "starting_structure": "a calculated one from the Open Quantum Materials Database"}, "values": {"band_gap_eV": 0.76, "gap_type": "direct", "least_direct_gap_eV": 0.76, "band_gap_with_spin_orbit_eV": null}, "ground_state": {"method": "r²SCAN", "program": "dft", "energy_above_hull_meV_per_atom": 96, "band_gap_eV": 0.0, "band_gap_with_spin_orbit_eV": 0.0, "magnetic_order": "antiferromagnetic", "kind_of_order_is_decided_in_this_method": false}, "notes_on_the_results": {"notes": ["The structure was relaxed as a metal's, since r²SCAN leaves it no gap.", "The remaining notes are on the crystal's structure and ground state.", "The magnetic order is undecided, since the lowest states are too close to rank with confidence.", "r²SCAN puts ytterbium's filled 4f states too high, which often closes a gap. In that functional the crystal's electrons nearly fill whole bands, so the real one may well be a semiconductor.", "Spin–orbit coupling takes the ground state's density of states at the Fermi level from 0.41 to 0.18 per eV per atom."]}, "run_times": {"this_property": ["HSE06 single point with band energies, 3 runs (24 atoms, 40 k-points, spin-polarised): from 21 min (bands at 5 k-points) to 35 min (bands at 6 k-points) on 32 vCPUs (Intel Xeon), summing to 82 min.", "PBEsol+U single point, 2 runs (24 atoms, 12 k-points, spin-polarised): 73 to 81 s each on 4 vCPUs (Intel Xeon).", "PBEsol+U search for the lowest filling of the orbitals (24 atoms, 12 k-points, spin-polarised, light settings): 51 s on 4 vCPUs (Intel Xeon).", "Together these used 44 vCPU-hours."]}}